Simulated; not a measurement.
{"formula": "C6H5Cu2N5", "space_group": "P2_1/c", "property": "point defect", "of": {"defect": "C vacancy", "site": ["C", "4e", 0.4298, 0.7493, 0.8457]}, "method": {"name": "r²SCAN+rVV10 supercell at one k-point, searched from several starting structures in PBEsol, corrected for its size, and set against HSE06's band edges", "program": "VASP 6.6.1, with our DFT code for the band edges and the permittivity, and pydefect 0.10.1 for the correction"}, "notes": ["Only the nearest neighbours are listed, so longer bonds may be left out.", "The remaining notes are on the crystal's structure and ground state.", "The gap in r²SCAN+rVV10 is typically 20 to 30% too narrow, by our tests."], "caution": "Some of these results are doubtful; see the notes after them.", "structure": {"cell": {"a": 7.113, "b": 14.735, "c": 7.484, "beta": 92.36}, "sites": [["Cu", "4e", 0.0194, 0.0655, 0.0911], ["Cu", "4e", 0.4738, 0.0586, 0.6077], ["C", "4e", 0.0729, 0.7432, 0.9536], ["C", "4e", 0.1616, 0.0416, 0.8727], ["C", "4e", 0.1812, 0.6637, 0.935], ["C", "4e", 0.3242, 0.6731, 0.3616], ["C", "4e", 0.3388, 0.0466, 0.372], ["C", "4e", 0.4298, 0.7493, 0.8457], ["N", "4e", 0.1051, 0.239, 0.4923], ["N", "4e", 0.1456, 0.6749, 0.4137], ["N", "4e", 0.2089, 0.068, 0.2793], ["N", "4e", 0.2876, 0.0591, 0.7822], ["N", "4e", 0.3568, 0.6671, 0.8827], ["H", "4e", 0.1224, 0.5977, 0.9645], ["H", "4e", 0.1507, 0.1802, 0.4384], ["H", "4e", 0.1654, 0.2025, 0.9527], ["H", "4e", 0.382, 0.607, 0.3317], ["H", "4e", 0.4262, 0.2484, 0.1958]], "relaxed_in": "r²SCAN+rVV10", "starting_structure": "a measured one from the Crystallography Open Database"}, "values": {"stable_charges": null, "transition_levels": null, "formation_energy_with_fermi_level_at_valence_band_top_eV": null, "formation_energy_with_fermi_level_in_mid_gap_eV": null}, "ground_state": {"method": "r²SCAN+rVV10", "program": "our DFT code", "energy_above_hull_meV_per_atom": 219, "magnetic_order": "none"}, "notes_on_the_results": {"notes": ["Charges from +2 to −2 were calculated, in a supercell of 144 atoms whose images lie 10.1 Å apart. There, at one mean-value k-point, away from Γ, VASP relaxed ten defect structures with PBEsol, and then, with r²SCAN+rVV10, the best at each charge that the defect held. A relaxation stops, often at its first step in the second functional, once it is predicted to gain under 4 meV more in the first or 8 meV in the second, and that gain is counted. One that runs out of steps may have up to 50 meV left. The size correction (after Kumagai and Oba) uses a static permittivity of 3.9 to 5.3 by axis. Of three sites it is on the one that is lowest at a charge of 0, by 0.95 and 2.88 eV in PBEsol. Its other charges were started only there, and on another site its levels may differ. Of the six sites that C has, only three were calculated.", "The band edges are HSE06's, by our DFT code, 3.0 eV apart. Aligned by the mean electrostatic potential, HSE06's valence-band top lies 0.81 eV below r²SCAN+rVV10's, and its conduction-band bottom 0.37 eV above r²SCAN+rVV10's, whose gap is 1.82 eV with the supercell's settings. Unless it is said below, a deep level stays put while those edges move, so its depth changes by that edge's shift.", "The defect's levels aren't settled, since at a charge of +2 a run didn't finish or didn't settle.", "The study goes on without counting those runs of the defect, so none of the numbers below is settled. That leaves no calculated state at a charge of +2, though one there may be stable. It may lie far lower, so any formation energy below may be far too high, and any charge beyond those that were calculated is a guess. The states that are counted give no level in the gap.", "At a charge of 0, one H atom nearby moves 1.9 Å, into the empty site, and then has 1 C at 1.09 Å, while one other H atom moves 1.5 Å towards the site, and 3 atoms have between them formed 1 C–H bond of 1.09 Å and 1 C–N bond of 1.47 Å.", "Formation energy, not settled: 0.10 eV with the Fermi level in mid-gap (0.10 eV at the valence-band top and 0.10 eV at the conduction-band bottom), with a chemical potential, counted from the element at 0 K, of 0.00 eV for C, in equilibrium with elemental C and solid C₃H₆N₆. By these energies the crystal can't form from H₂ and N₂ at 1000 K and 1 bar (−0.71 eV for H and −1.03 eV for N), so, of the growths that its competing phases allow, the one that needs the least of those gases is taken, whether or not it is the best. These energies put the crystal 219 meV per atom above its competing phases of other formulas, so it is taken as level with them, which narrows the chemical potentials' range or fixes them.", "At a charge of +2 at least one starting structure didn't settle, or rearranged the whole cell, and is left out.", "The remaining notes are on the crystal's structure and ground state.", "Its volume ends 7% smaller and its cell's c ends 7% shorter than in the measured structure from which it began."], "on_the_method": {"known_error": "This sort of defect wasn't checked systematically, but donors' levels deeper than 0.1 eV were 0.4 eV from measured ones on average, and anion vacancies' 0.6 eV; formation energies were 0.5 eV off for Schottky and Frenkel pairs, nearly all in halides, and a like calculation of neutral oxygen vacancies was 0.8 eV off."}}, "run_times": {"this_property": ["Our DFT code, r²SCAN single point, 2 runs (72 atoms): 12 s (12 k-points) and 21 s (48 k-points) on 16 vCPUs (AMD EPYC).", "Our DFT code, r²SCAN single point with band energies, 4 runs (72 atoms): from 20 s (12 k-points, bands at 29 k-points) to 31 s (12 k-points, bands at 40 k-points) on 16 vCPUs, summing to 1.8 min.", "Our DFT code, HSE06 single point with band energies (72 atoms, 12 k-points, bands at 2 k-points): 4.9 min on 32 vCPUs (Intel Xeon).", "Our DFT code, r²SCAN DFPT Γ-point phonons, permittivity and Born charges with their ground state (72 atoms, 24 k-points, further k-points of its own for the field's response): 14 min on 16 vCPUs (Intel Xeon).", "pydefect, finite-size charge corrections, 7 runs: 2 to 4 s each on 4 vCPUs (Intel Xeon), summing to 18 s.", "Its runs, timed or not, include those on the perfect crystal, and any on an element, but not those behind its hull of competing phases."]}}